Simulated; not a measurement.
{"material": "amorphous Zn₆₃Ga₂₆In₁₁ oxide", "family": "amorphous oxide semiconductors", "design": {"base": "Zn", "second": "In", "second_percent": 11, "third": "Ga", "third_percent": 26, "fourth": null, "fourth_percent": 0}, "nominal_atomic_percent": {"Ga": 11.9, "In": 5.03, "O": 54.23, "Zn": 28.83}, "method": "One cell of this glass, which learned potentials quenched from the melt and DFT then relaxed. One cell's values scatter about the glass's. Springs kept the hot anions from pairing. So fast a quench leaves more disorder than a real glass has, and the composition may really crystallise or unmix. VASP then calculated the cells in r²SCAN+rVV10 at one k-point, without spin. A cell counts as relaxed if no force is over 0.15 eV/Å. A learned potential proposes how the ions follow a strain or a field, and directions in which it slides are pinned. That can leave one cell's modulus a fifth too high. The moduli are Voigt's averages, an upper bound. Neighbours are counted within 1.32 times the cation's usual distance to its three nearest anions, and their means are over the cations. The mean bond length averages each kind of bond's median. The formation energy is from the elements' crystals and molecules, whose runs had their own cutoff and k-meshes, with no correction. The electrons' responses are plain r²SCAN's. ε∞ is from our DFT code, by perturbation theory on a 3×3×3 mesh, with the cells as VASP had relaxed them. The ions' part of κ is VASP's, with Born charges from a finite field at one k-point. The spectrum is VASP's, of independent electrons on a 3×3×3 mesh, with the empty bands raised by HSE06's shift. Tauc's line is fitted where α is 30,000 to 200,000 per cm, and no gap is given where it ends well below the cells' lowest transitions. The index is at 633 nm, from our DFT code's ε∞, with that spectrum's dispersion.", "check_against_measurements": {"summary": "Against measurements on dense films and bulk glasses of oxides and oxynitrides, this method's mean error, and its root-mean-square error in a change, were: density 1% low and 5% (45 cases); Young's modulus 18% low and 21% (29 cases); index 1% high and 3% (34 cases); dielectric constant κ 3% low and 37% (76 cases); Tauc gap 13% low and 23% (31 cases, and 1 with no value). Over amorphous materials of all sorts, they were 1% high and 2% for 50 bond lengths, and 1% high and 13% for 53 coordination numbers. No formation energy or thermal conductivity was compared. Those cases had ε∞ from VASP's finite field at one k-point, so the index and κ with our DFT code's ε∞ haven't been compared with measurements.", "properties": {"density": {"bar": "met", "least_change_taken_as_resolved": "12%"}, "Young's modulus": {"bar": "missed, with an error in a change of 21% (23% among films), against a bar of 11% and 64% for predicting no change", "least_change_taken_as_resolved": "26%"}, "refractive index": {"bar": "missed, with an error in a change of 4.1% among films, against a bar of 3.5% and 19% for predicting no change", "least_change_taken_as_resolved": "7%"}, "dielectric constant κ": {"bar": "missed, with an error in a change of 37% (45% among films), against a bar of 15% and 90% for predicting no change", "least_change_taken_as_resolved": "57%"}, "mean bond length": {"bar": "missed, with an error in a change of 2.7% among films, against a bar of 2% and 22% for predicting no change", "least_change_taken_as_resolved": "4%"}, "mean coordination number": {"bar": "missed, with an error in a change of 13% (15% among films), against a bar of 10% and 69% for predicting no change", "least_change_taken_as_resolved": "17%"}}}, "atoms_in_the_cell": {"Ga": 13, "In": 5, "O": 56, "Zn": 29}, "density_g_per_cm3": 5.756, "youngs_modulus_gpa": 100.631, "mean_coordination": 4.34, "mean_bond_length_angstrom": 1.978, "formation_energy_ev_per_atom": -1.724, "static_dielectric_constant": 14.99, "refractive_index": 2.084, "bulk_modulus_gpa": 110.941, "shear_modulus_gpa": 37.303, "electronic_dielectric_constant": 4.123, "hse06_gap_between_levels_at_gamma_ev": 2.63, "failures": [], "structure_from_the_learned_potential": {"cubic_cell_side_angstrom": 10.742, "positions_angstrom": {"Ga": [[7.242, 5.884, 4.809], [5.808, 3.248, 2.858], [1.224, 4.202, 5.851], [1.134, 7.713, 1.796], [9.561, 9.169, 8.667], [4.794, 6.481, 3.335], [2.451, 2.333, 7.973], [4.648, 9.87, 9.122], [2.437, 4.884, 3.013], [8.525, 5.969, 1.814], [4.759, 5.773, 8.163], [10.459, 6.5, 4.196], [6.764, 0.46, 1.254]], "In": [[5.399, 2.626, 8.833], [10.576, 3.464, 8.952], [10.728, 6.692, 9.904], [7.001, 8.87, 3.706], [10.178, 1.369, 6.54]], "O": [[3.498, 1.571, 6.629], [0.184, 9.329, 2.076], [1.638, 3.461, 2.221], [8.547, 2.152, 5.075], [7.718, 9.746, 1.851], [2.899, 9.285, 5.993], [9.049, 2.603, 7.839], [4.909, 0.795, 9.735], [7.584, 1.022, 10.477], [2.592, 0.686, 3.676], [1.559, 3.977, 7.652], [7.778, 5.011, 6.268], [6.446, 7.493, 5.331], [0.747, 2.519, 5.339], [0.854, 4.759, 10.365], [6.124, 5.051, 3.563], [1.969, 0.786, 0.592], [2.843, 9.508, 9.021], [10.336, 10.188, 10.175], [3.755, 6.962, 4.724], [7.225, 2.113, 2.257], [7.087, 6.038, 0.648], [8.622, 6.568, 3.642], [9.918, 2.639, 0.015], [8.57, 9.865, 4.578], [1.722, 7.389, 0.107], [4.801, 3.156, 1.329], [0.312, 10.592, 5.46], [9.058, 4.218, 2.063], [6.394, 6.627, 8.508], [5.784, 10.466, 4.727], [5.21, 2.438, 4.364], [4.977, 0.186, 1.761], [6.52, 1.663, 7.296], [8.463, 8.3, 9.877], [2.726, 4.372, 4.79], [3.581, 7.12, 7.775], [9.888, 7.024, 1.11], [0.925, 1.392, 8.326], [1.03, 6.166, 2.911], [0.373, 8.085, 4.727], [5.523, 9.432, 7.523], [3.809, 5.613, 2.068], [10.324, 1.306, 2.646], [9.451, 5.367, 8.834], [5.707, 7.829, 2.519], [0.35, 8.091, 8.342], [4.878, 4.146, 7.339], [4.991, 8.584, 10.468], [2.732, 8.622, 2.478], [3.344, 2.846, 9.519], [8.837, 7.898, 7.055], [6.705, 3.78, 9.968], [9.015, 10.534, 7.547], [10.6, 5.396, 5.648], [4.186, 5.64, 9.963]], "Zn": [[1.43, 10.635, 9.628], [3.77, 1.604, 0.505], [7.631, 3.156, 6.537], [8.946, 2.576, 3.217], [9.849, 9.049, 5.902], [7.407, 0.702, 4.936], [2.027, 8.48, 7.518], [2.302, 8.219, 4.425], [5.177, 0.379, 6.534], [9.28, 9.09, 0.829], [2.212, 0.314, 5.583], [10.574, 0.959, 0.702], [5.364, 4.91, 0.619], [9.321, 6.031, 7.003], [4.467, 8.998, 1.602], [6.966, 8.067, 7.249], [8.003, 2.855, 0.394], [1.958, 10.395, 2.124], [4.19, 3.397, 5.672], [3.339, 7.539, 9.868], [10.212, 10.309, 3.607], [7.607, 5.351, 9.354], [2.68, 4.532, 10.201], [1.228, 2.099, 3.499], [4.478, 8.041, 6.179], [0.079, 3.919, 1.249], [6.708, 7.716, 10.352], [4.514, 0.751, 3.605], [7.981, 1.001, 8.638]]}}, "structure_relaxed_by_dft": {"cubic_cell_side_angstrom": 10.722, "positions_angstrom": {"Ga": [[7.208, 5.877, 4.809], [5.806, 3.229, 2.853], [1.232, 4.202, 5.833], [1.122, 7.694, 1.791], [9.545, 9.155, 8.649], [4.779, 6.472, 3.309], [2.446, 2.347, 7.971], [4.647, 9.856, 9.107], [2.445, 4.871, 2.993], [8.5, 5.967, 1.818], [4.746, 5.761, 8.141], [10.423, 6.492, 4.177], [6.752, 0.45, 1.245]], "In": [[5.383, 2.62, 8.822], [10.56, 3.456, 8.943], [10.706, 6.68, 9.879], [7.011, 8.837, 3.706], [10.147, 1.377, 6.52]], "O": [[3.489, 1.567, 6.624], [0.176, 9.316, 2.083], [1.673, 3.439, 2.18], [8.529, 2.15, 5.077], [7.705, 9.711, 1.851], [2.916, 9.278, 5.971], [9.028, 2.607, 7.83], [4.923, 0.798, 9.736], [7.602, 0.99, 10.452], [2.585, 0.678, 3.669], [1.555, 3.994, 7.641], [7.746, 5.004, 6.267], [6.405, 7.485, 5.334], [0.738, 2.519, 5.318], [0.851, 4.756, 10.352], [6.109, 5.031, 3.545], [1.959, 0.788, 0.585], [2.84, 9.504, 8.983], [10.321, 10.164, 10.155], [3.731, 6.933, 4.702], [7.223, 2.106, 2.237], [7.073, 6.017, 0.64], [8.575, 6.605, 3.644], [9.895, 2.652, 0.028], [8.554, 9.855, 4.584], [1.712, 7.391, 0.093], [4.781, 3.155, 1.334], [0.317, 10.574, 5.464], [9.057, 4.229, 2.112], [6.381, 6.617, 8.497], [5.768, 10.412, 4.717], [5.228, 2.405, 4.368], [4.96, 0.189, 1.755], [6.5, 1.652, 7.275], [8.45, 8.266, 9.855], [2.742, 4.345, 4.767], [3.568, 7.109, 7.741], [9.877, 7.012, 1.112], [0.906, 1.404, 8.31], [1.021, 6.134, 2.898], [0.371, 8.073, 4.713], [5.527, 9.411, 7.513], [3.796, 5.622, 2.018], [10.305, 1.309, 2.639], [9.439, 5.352, 8.819], [5.713, 7.814, 2.506], [0.354, 8.068, 8.312], [4.876, 4.123, 7.325], [4.977, 8.567, 10.451], [2.726, 8.604, 2.466], [3.338, 2.847, 9.521], [8.822, 7.873, 7.034], [6.695, 3.762, 9.945], [8.996, 10.517, 7.522], [10.563, 5.373, 5.62], [4.181, 5.632, 9.942]], "Zn": [[1.428, 10.615, 9.602], [3.756, 1.604, 0.518], [7.602, 3.155, 6.533], [8.934, 2.583, 3.228], [9.84, 9.035, 5.904], [7.375, 0.702, 4.944], [2.028, 8.458, 7.487], [2.294, 8.214, 4.414], [5.155, 0.365, 6.512], [9.262, 9.068, 0.834], [2.206, 0.326, 5.581], [10.54, 0.959, 0.697], [5.353, 4.912, 0.624], [9.308, 6.01, 6.99], [4.456, 8.983, 1.601], [6.96, 8.059, 7.247], [7.986, 2.84, 0.39], [1.941, 10.377, 2.115], [4.199, 3.371, 5.659], [3.331, 7.524, 9.845], [10.193, 10.302, 3.613], [7.593, 5.336, 9.33], [2.685, 4.518, 10.26], [1.235, 2.1, 3.481], [4.489, 8.032, 6.143], [0.08, 3.932, 1.263], [6.689, 7.7, 10.339], [4.499, 0.728, 3.603], [7.952, 1.001, 8.609]]}}, "run_times": ["r²SCAN response to a field in our DFT code, 4 runs (96 to 103 atoms): 26 to 35 s each on one H100."]}